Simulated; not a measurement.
{"film": "RuAl", "face": "RuAl(100)", "precursor": "RuCp2", "co_reactants": ["Al(C2H5)3"], "abbreviations": {"CpH": "cyclopentadiene, C5H6", "Cp": "cyclopentadienyl, C5H5"}, "about": "A calculated cycle of thermal atomic layer deposition (ALD), in growth on one face of the film itself, so it says nothing of nucleation on another material. Its values are calculated, and use a measurement only where they say so. The precursor and the process may never have been tried, and volatility wasn't calculated. * marks an adsorbed species, (g) a gas and (s) a solid. Formulas show which atoms are joined, and no multiple bonds.", "caveat": "In rev-vdW-DF2's tests of this slab with Cl, CO and an adatom, a finer k-mesh than the energies' moved an energy of adsorption by up to 0.02 eV (0.9%), a wider cell (where the site was the same) by 0.02 eV (0.9%), and more held layers by 0.02 eV (1.2%), where the percentages are of those energies' mean size.", "series": ["Thermal ALD on RuAl(100) with Al(C2H5)3, in which the metal's precursor changes", "Thermal ALD on RuAl(100) from RuCp2, in which the co-reactant changes", "Thermal ALD from RuCp2 and Al(C2H5)3, in which the film or its face changes"], "conditions": "RuCp2 at 10 Pa for 2 s, then Al(C2H5)3 at 100 Pa for 10 s, each followed by 5 s in vacuum. Single Al(C2H5)3 units are in equilibrium with larger molecules, which are taken to land as such units with no barrier.", "method": {"slab": "The slab was cut from the crystal at rev-vdW-DF2's lattice (a = 2.993 Å), and is 8.8 Å thick, with its lowest 57% of atoms held and Al outermost. In rev-vdW-DF2 it had the lowest surface energy of 8 endings of 5 low-index faces that aren't polar, each in its smallest cell, at chemical potentials midway between those of the film's equilibria with its two neighbouring solids.", "dft": "Plane-wave PAW DFT in our DFT code. Each adsorbed fragment and each step was calculated alone on a slab about 11 to 14 Å wide. Learned potentials proposed poses and paths, and rev-vdW-DF2 gave the structures and the adsorbates' harmonic vibrations. r²SCAN+rVV10, optB88-vdW and RPBE are single points on those. optB88-vdW is close kin to rev-vdW-DF2, so their agreement shows little. RPBE has no dispersion, and can leave a molecule unbound on those structures, which acts as a false barrier to its landing, so its kinetics means little for bulky precursors.", "network": "The steps were listed by rule: the loss of each ligand, the scissions of small fragments, chosen transfers of H and of ligands, and the ways to volatile products. A step outside that list may be faster. A metal complex or silane that any of our cycles doses is taken only in the pose in which it lands, even where a step makes it on the face. Some have a form that is lower by 0.2 to about 2 eV, so such a step can be far too slow. A larger ligand breaks down only by the one or two routes that a rough search with the learned potential PET-MAD found easiest, and takes H in one order. That choice matters: for one Ru precursor, adding other cycles' carbon fragments cut the growth 7 to 600 times, and the precursor's own deposition thousands of times. The co-reactant by itself runs on all this cycle's steps, which depend on the precursor's ligands, so its own deposit, and whether growth counts as self-limited, can differ greatly between cycles on one face.", "rates": "Harmonic transition-state theory, on the adsorbates' own modes less a saddle's lowest, with those under 50 cm⁻¹ raised to that, and ideal gases with their full entropy. There's no tunnelling, and equivalent paths count once. Diffusion and a molecule's landing in its adsorbed state are assumed to have no barrier. An atom joins or leaves a solid, with no barrier, as a bare adatom. On a flat face a lone one usually lies well above the solid, so the last ligand may leave more easily at a real step or island. A metal atom can also do so with one of the face's O, as at a kink, and in a further run with one halogen. Either can give etching, which may or may not be real. Where DFT's layers of a compound film's own elements, or of Al or Zn, gather into islands, atoms also pass straight between those and the solids, which can speed etching as well as growth, though a step's values are a lone adatom's. Other atoms first have to leave theirs.", "simulation": "Our own mean-field rate equations, with 15 sites a nm² and nothing fitted to measurements, ran from the clean face for up to 100 cycles. Residues can go on building up for thousands, so even a growth that isn't marked as still changing may later fall, or stop. By-products never return, one with a metal, Si or B but no C or H leaves no faster than its vapour pressure in that functional allows (where it isn't also a reactant, and the calculated solids and 100 Pa of O2 can make it up; RPBE's is often many powers of ten above the others', and can give false etching), and the face keeps its structure. In a cycle, residues stay on top and block the face, and a solid that their chemical potentials favour is only noted. The precursor was also run by itself, on the steps that all its cycles on this face share, and once more with its metal's carbides, nitrides, oxides and phosphides free to grow and one atomic layer of the film within reach. Any carbon of its own can also become graphite, with no barrier, in a third such run, and in no other. In those three its own O, and its N except on a nitride, are crowded as its other fragments are. No other solid has a surface of its own, so the model can miss the growth of an oxide that ends a real window. The cycles ended sooner only where they repeated exactly, or were very slow to integrate. Any others are marked as still changing if their deposit varied by over 5% plus 0.005 atoms a nm² in the last 30, unless they swing. A swing's mean can depend on the time steps. The metal and each calculated compound of the film's two elements can grow, with no barrier to nucleation or to mixing, though a bare metal atom reaches a compound only through its pure solid, and one atomic layer of the earlier film can react in each cycle, or in the whole of a reactant's run by itself. Many windows rest on that depth. Bare foreign adatoms that are under 1e-20 a site name no solid, unless the face also holds islands of them, or bare carbon chains.", "crowding": "A fragment's binding weakens as in DFT's layers of it, or of one with the same two or more atoms other than H, and steeply beyond the densest, which a small cell can make too sharp for a large ligand. Any other, and NH3, is raised by the layer's spreading pressure times its van der Waals footprint, and if it's volatile by at most its binding. Any attraction in DFT's layers is left out, unless single atoms gather into islands. A gas with a calculated vapour pressure counts as volatile above 1e-4 Pa, a sharp switch that can itself start or stop the growth. Only this cycle's own layers lend their curves, so another cycle on this face may crowd the same fragment differently. A molecule that may lie on top of the layer takes almost no room, so one that evaporates slowly can pile up past a layer. A metal complex's saddle is raised as its reactants are, and any other by the mean of its two sides. There are no hydrogen bonds between unlike species, so NH3 and H2O are hindered too much. In 5678 of our rev-vdW-DF2 calculations of a fragment or a saddle in a layer of another, made after this rule was chosen, the mean rise was 0.52 eV, and 0.80 eV by this rule, whose mean error was 0.50 eV (77% of the rises' mean size). 40% of those layers were of O, CO, Cl or F, and 75% on pure metals. A full layer can jam, since a step's products need their whole size in it, which can give a false lack of growth. Growth can be very sensitive to those sizes: making one residue 7% smaller cut one cycle's a hundredfold, and giving fragments that differ only in H their own sizes, in place of one, moved some onsets by over 200 K, in several functionals alike. The model also assumes that H crowds only H, that bare metal atoms crowd only each other, that a co-reactant's own O, N, halogen, Si, B, Al or Zn species crowd only each other (but for O beside a halide or oxide precursor), and that all the rest crowd each other. In DFT's layers those groups do crowd each other. The assumption stands in for a real layer's defects and for reactions on top of it, so the groups' amounts can add up to more than a real face holds. One further run has a single group. Where a layer was calculated in two cells, and its lone fragment binds more strongly in the wider one than in the narrower, that gain is left out, as is any smaller repulsion."}, "checks_against_measurements": ["This model missed our pass mark against published processes (70% of each outcome right, and temperatures within 50 K, better than guessing their median and 75% in order). So did an earlier version, whose cases guided its changes. It ran at its own doses, on flat faces, and is fitted to no case, but wasn't built blind to any. Growth counted, self-limited or not, at any temperature that the paper tried, unless one foreign solid stayed favoured. The figures are rev-vdW-DF2's. Its new cases are too few for a pass. Of 6 processes that grew the metal, it grew it in 3, but all of those are just old cases with one more dose. In 6 that grew an oxide or a nitride, it grew no metal, but nothing else either. For 7 precursors, its temperatures of decomposition were a mean 219 K from the published ones (42% of the absolute temperature; +162 K with its sign), or 120 K (23%; +40 K) if their carbon can become graphite, against 85 K for guessing their median. Many of the published ones are only upper bounds, and one is disputed. On the old cases, which are no test of the changes, it grew the metal in 19 of the 24 that did (RPBE in 4, and rev-vdW-DF2 in 2 if every adsorbate crowds every other), and wrongly in 3 of the 11 that didn't. It was off by 78 K (16%; +58 K) in 18 lowest reported temperatures of growth, against 47 K for guessing, and by 267 K (50%; +255 K) in 8 of decomposition, or 126 K (24%; +37 K) with graphite, against 86 K. Temperatures outside 50 to 650 °C count as those ends, and without graphite 9 of the 15 precursors didn't decompose below 650 °C. Most of the processes that grew the metal burn the ligands of Ru, Rh or Ir, and none confirms the model's growth from a chloride, or of a silicide or an aluminide.", "Against the tabulated enthalpies of 26 whole reactions of 12 precursors (halides, carbonyls and RuO₄), for each molecule of precursor, the mean absolute error was 1.57 eV (47% of the mean size) in rev-vdW-DF2, 1.59 (47%) in r²SCAN+rVV10, 1.94 (57%) in optB88-vdW and 1.76 (52%) in RPBE. Every one was too far uphill in every method, so the methods' spread doesn't show this error. VASP repeated three of them in all but RPBE, and was a further 0.05 to 0.36 eV uphill (2% to 13% of the error). In rev-vdW-DF2, 93 differences between them of over 0.3 eV (5.1 on average) were 15% off, and 95% had the right sign. So rev-vdW-DF2 missed our pass mark (0.5 eV and 15%). For 3 that burn two precursors' ligands, the mean absolute error was 5.53 eV (8.9% of the mean size) in rev-vdW-DF2, 4.46 (7.1%) in r²SCAN+rVV10, 5.67 (9.1%) in optB88-vdW and 4.88 (7.8%) in RPBE. So rev-vdW-DF2 missed our pass mark (the same).", "Against 15 barriers of small molecules on Ru, Rh, Ir and NiAl, derived from measurements (three are those of functionals that match molecular beams, one of them RPBE), the mean absolute error was 0.41 eV (46% of the mean size) in rev-vdW-DF2, 0.50 (55%) in r²SCAN+rVV10, 0.35 (39%) in optB88-vdW and 0.16 (18%) in RPBE. On average rev-vdW-DF2 put the 7 from the gas 0.56 eV (77%) too low, the 5 splittings on the surface 0.29 eV (31%) too low and the 3 recombinations 0.28 eV (22%) too high. In rev-vdW-DF2, 29 differences between them of over 0.2 eV (0.87 on average) were 58% off, and 86% had the right sign. So rev-vdW-DF2 missed our pass mark (0.2 eV and 25%, with differences under 50% off and 85% right in sign). RPBE met it. Trends between faces are barely tested. No measured case had a halogen, a precursor or a large ligand, or was on Mo or a silicide.", "Against 9 binding energies of H, O and small molecules on Ru, Rh and Ir, derived from measurements, the mean absolute error was 0.33 eV (29% of the mean size) in rev-vdW-DF2, 0.49 (43%) in r²SCAN+rVV10, 0.33 (29%) in optB88-vdW and 0.29 (25%) in RPBE. In rev-vdW-DF2, all of them were too strong. RPBE's error is mostly that of NH₃ and two alkanes, which it binds too weakly or not at all. In rev-vdW-DF2, 7 differences between them of over 0.2 eV (0.61 on average) were 25% off, and 100% had the right sign. So rev-vdW-DF2 missed our pass mark (0.2 eV and 25%, with differences under 50% off and 85% right in sign). Trends between faces are barely tested. No measured case had a halogen, a precursor or a large ligand, or was on Mo or a compound."], "this_network": {"fragments": 46, "steps": {"with a saddle": 60, "with no saddle on their lowest proposed path": 1, "with an estimated top": 1}, "layers": 11}, "how_steps_are_given": "Each functional's list is the reaction energy and the barrier (electronic, in eV), and log10 of the rate constant per second at 200, 300 and 400 °C. All are for the bare face, and count from reactants that lie apart, so crowding changes them. A rate is the constant times each reactant's coverage, and a landing's is for one site at its dose's pressure. The bonds and the prefactor are rev-vdW-DF2's, and the prefactor goes with the electronic barrier at 300 °C. The lists of fastest steps rank only scissions, chosen transfers and desorption, and not additions or most other reverse steps, which may be faster.", "cycle": {"simulation": "rev-vdW-DF2's at 400 °C", "outcome": "the cycles deposit an excess of the co-reactant's metal; the co-reactant by itself, from the clean face, goes on depositing its own metal", "route": "A closed route for one unit of film, which doesn't run at any useful rate. It's pieced together from the commonest steps in any of that simulation's cycles, with a preference for taking up a co-reactant and for ordinary by-products.", "net": {"reaction": "RuCp2(g) + Al(C2H5)3(g) → RuAl(s) + 2 CpH(g) + 3 C2H4(g) + 1/2 H2(g)", "electronic energy, and free energy at 200, 300 and 400 °C with each gas at 1 bar, in eV": {"rev-vdW-DF2": [1.45, -1.25, -1.76, -2.25], "r²SCAN+rVV10": [1.76, -0.95, -1.45, -1.95], "optB88-vdW": [1.44, -1.27, -1.77, -2.26], "RPBE": [1.08, -1.63, -2.13, -2.63]}, "agreement": "The functionals agree on the sign at 300 °C, where they differ by up to 0.68 eV, or 38% of its mean size.", "by_other_methods": {"about": "Enthalpy at 298 K, partly from measurement. The gases and the solid's free atoms are in each method, in Gaussians, with rev-vdW-DF2's vibrations. The atoms condense by their elements' measured enthalpies of sublimation (CRC Handbook, 2000), and a compound forms from its elements in rev-vdW-DF2. It has no spin–orbit coupling, whose lowering of a heavy atom would put deposition further downhill. No rate or simulation uses it. Against the tabulated enthalpies of 12 reductions of gaseous halides and oxides by H₂, the mean absolute error was 0.46 eV (20% of the mean size) in ωB97M-V, 0.55 (23%) in ωB97M(2) and 0.35 (15%) in CCSD(T). So ωB97M-V missed our pass mark (0.5 eV and 15%). On the 26 reactions by which the slabs' methods were checked, the mean absolute error was 0.72 eV (21% of the mean size) in ωB97M-V, 0.85 (25%) in ωB97M(2) and 0.32 (9.4%) in CCSD(T). On the 3 that burn ligands, the mean absolute error was 1.68 eV (2.7% of the mean size) in ωB97M-V, 1.68 (2.7%) in ωB97M(2) and 0.32 (2.1%) in CCSD(T) (on the 1 that gave a value). No scored case had Rh or Ir.", "enthalpy_at_25_°C_eV": {"CCSD(T)": 1.51, "ωB97M-V": 1.41, "ωB97M(2)": 2.13}}}, "doses": [{"dose": "RuCp2", "sum": "1/5 RuAl6(s) + RuCp2(g) → 6/5 RuAl(s) + CpH(g) + cyclo[CCCHCHCH]* + 1/2 H2(g)", "steps": [{"step": "RuCp2(g) → RuCp2*", "rev-vdW-DF2": [-0.54, 0.0, 3.7, 3.7, 3.6], "r²SCAN+rVV10": [-0.59, 0.0, 3.7, 3.7, 3.6], "optB88-vdW": [-0.62, 0.0, 3.7, 3.7, 3.6], "RPBE": [0.17, 0.17, -1.6, -1.0, -0.6]}, {"step": "RuCp2* → Ru(cyclo[CCHCHCHCH])(Cp)* + H*", "rev-vdW-DF2": [-1.51, 0.97, 3.4, 4.9, 6.0], "r²SCAN+rVV10": [-1.16, 1.03, 2.7, 4.4, 5.6], "optB88-vdW": [-1.61, 0.99, 3.2, 4.8, 5.9], "RPBE": [-0.8, 1.3, -0.1, 2.0, 3.6], "bonds_at_the_saddle": "C–H 1.74 Å", "log10_prefactor": 13.4}, {"step": "Ru(cyclo[CCHCHCHCH])(Cp)* → Ru(Cp)* + cyclo[CCHCHCHCH]*", "rev-vdW-DF2": [0.02, 0.68, 6.0, 7.3, 8.1], "r²SCAN+rVV10": [0.15, 0.73, 5.5, 6.8, 7.7], "optB88-vdW": [-0.06, 0.63, 6.6, 7.7, 8.5], "RPBE": [-0.24, 0.59, 7.0, 8.1, 8.8], "bonds_at_the_saddle": "Ru–C 3.15 Å", "log10_prefactor": 13.2}, {"step": "Ru(Cp)* → Ru* + (Cp)*", "note": "Its lowest proposed path only rose, with no saddle, so the barrier is a lower bound for that path.", "rev-vdW-DF2": [-2.0, 0.8, 2.7], "r²SCAN+rVV10": [1.77, 1.77, -5.0, -1.7, 0.6], "optB88-vdW": [1.34, 1.34, -0.5, 1.8, 3.5], "RPBE": [1.42, 1.42, -1.9, 0.7, 2.5], "log10_prefactor": 13.9}, {"step": "cyclo[CCHCHCHCH]* → cyclo[CCCHCHCH]* + H*", "rev-vdW-DF2": [-0.01, 1.63, -3.2, -0.4, 1.6], "r²SCAN+rVV10": [0.02, 1.61, -2.9, -0.2, 1.7], "optB88-vdW": [-0.06, 1.69, -3.8, -0.9, 1.1], "RPBE": [0.09, 1.88, -5.8, -2.6, -0.3], "bonds_at_the_saddle": "C–H 1.83 Å", "log10_prefactor": 13.9}, {"step": "(Cp)* + H* → CpH*", "rev-vdW-DF2": [-0.05, 0.77, 3.9, 5.2, 6.2], "r²SCAN+rVV10": [-0.12, 0.79, 3.7, 5.1, 6.1], "optB88-vdW": [-0.01, 0.77, 3.8, 5.2, 6.2], "RPBE": [0.07, 0.85, 3.0, 4.5, 5.6], "bonds_at_the_saddle": "C–H 1.69 Å", "log10_prefactor": 12.0}, {"step": "CpH* → CpH(g)", "rev-vdW-DF2": [1.52, 1.52, 2.3, 5.0, 6.9], "r²SCAN+rVV10": [1.43, 1.43, 3.2, 5.8, 7.5], "optB88-vdW": [1.57, 1.57, 1.6, 4.5, 6.5], "RPBE": [0.61, 0.61, 11.9, 13.0, 13.1], "log10_prefactor": 18.3}, {"step": "1/5 RuAl6(s) → 1/5 RuAl(s) + Al*", "reaction_energy_eV": {"rev-vdW-DF2": 0.96, "r²SCAN+rVV10": 1.25, "optB88-vdW": 0.89, "RPBE": 0.92}}, {"step": "2 H* → H2*", "times": "1/2", "rev-vdW-DF2": [0.34, 1.19, 0.7, 2.8, 4.3], "r²SCAN+rVV10": [0.15, 1.0, 2.8, 4.5, 5.8], "optB88-vdW": [0.44, 1.35, -1.0, 1.4, 3.2], "RPBE": [0.33, 1.31, -0.6, 1.8, 3.5], "bonds_at_the_saddle": "H–H 1.11 Å", "log10_prefactor": 13.3}, {"step": "H2* → H2(g)", "times": "1/2", "rev-vdW-DF2": [0.05, 0.05, 11.7, 11.7, 11.6], "r²SCAN+rVV10": [0.04, 0.04, 11.8, 11.7, 11.6], "optB88-vdW": [0.06, 0.06, 11.6, 11.6, 11.5], "RPBE": [-0.01, 0.0, 12.3, 12.1, 12.0], "log10_prefactor": 12.1}, {"step": "Ru* → Ru(s)", "reaction_energy_eV": {"rev-vdW-DF2": -1.54, "r²SCAN+rVV10": -1.83, "optB88-vdW": -1.37, "RPBE": -1.11}}, {"step": "Ru(s) + Al* → RuAl(s)", "reaction_energy_eV": {"rev-vdW-DF2": -2.03, "r²SCAN+rVV10": -2.45, "optB88-vdW": -1.98, "RPBE": -2.0}}]}, {"dose": "Al(C2H5)3", "sum": "1/5 RuAl(s) + Al(C2H5)3(g) + cyclo[CCCHCHCH]* → 1/5 RuAl6(s) + CpH(g) + 3 C2H4(g)", "steps": [{"step": "Al(C2H5)3(g) → Al(C2H5)3*", "rev-vdW-DF2": [-1.69, 0.0, 4.9, 4.8, 4.8], "r²SCAN+rVV10": [-1.89, 0.0, 4.9, 4.8, 4.8], "optB88-vdW": [-1.69, 0.0, 4.9, 4.8, 4.8], "RPBE": [-0.3, 0.0, 1.1, 0.7, 0.5]}, {"step": "Al(C2H5)3* → Al(C2H5)2* + C2H5*", "rev-vdW-DF2": [0.29, 0.79, 5.4, 6.8, 7.8], "r²SCAN+rVV10": [0.48, 0.95, 3.7, 5.4, 6.6], "optB88-vdW": [0.25, 0.74, 5.9, 7.2, 8.2], "RPBE": [0.01, 0.7, 6.3, 7.6, 8.5], "bonds_at_the_saddle": "Al–C 3.75 Å", "log10_prefactor": 13.7}, {"step": "Al(C2H5)2* → Al(C2H5)* + C2H5*", "rev-vdW-DF2": [0.24, 0.5, 7.5, 8.4, 9.0], "r²SCAN+rVV10": [0.53, 0.82, 4.1, 5.6, 6.6], "optB88-vdW": [0.23, 0.45, 8.0, 8.8, 9.4], "RPBE": [0.19, 0.63, 6.2, 7.3, 8.1], "bonds_at_the_saddle": "Al–C 3.59 Å", "log10_prefactor": 12.8}, {"step": "Al(C2H5)* → Al* + C2H5*", "rev-vdW-DF2": [-0.23, 0.14, 10.9, 11.1, 11.3], "r²SCAN+rVV10": [-0.06, 0.36, 8.5, 9.2, 9.6], "optB88-vdW": [-0.3, 0.06, 11.7, 11.8, 11.9], "RPBE": [-0.33, 0.2, 10.3, 10.6, 10.9], "bonds_at_the_saddle": "Al–C 3.08 Å", "log10_prefactor": 12.3}, {"step": "C2H5* → C2H4* + H*", "times": "3", "rev-vdW-DF2": [0.47, 1.22, 1.1, 3.2, 4.7], "r²SCAN+rVV10": [0.74, 1.33, 0.0, 2.3, 3.9], "optB88-vdW": [0.39, 1.21, 1.3, 3.4, 4.9], "RPBE": [0.5, 1.26, 0.7, 2.9, 4.4], "bonds_at_the_saddle": "C–H 2.02 Å", "log10_prefactor": 14.0}, {"step": "cyclo[CCCHCHCH]* + H* → cyclo[CCHCHCHCH]*", "rev-vdW-DF2": [0.01, 1.64, -3.9, -0.9, 1.2], "r²SCAN+rVV10": [-0.02, 1.59, -3.4, -0.5, 1.6], "optB88-vdW": [0.06, 1.75, -5.1, -1.9, 0.4], "RPBE": [-0.09, 1.79, -5.5, -2.2, 0.1], "bonds_at_the_saddle": "C–H 1.83 Å", "log10_prefactor": 13.5}, {"step": "cyclo[CCHCHCHCH]* + H* → (Cp)*", "rev-vdW-DF2": [-0.4, 1.23, -0.2, 2.1, 3.7], "r²SCAN+rVV10": [-0.59, 1.09, 1.4, 3.4, 4.8], "optB88-vdW": [-0.32, 1.34, -1.3, 1.2, 2.9], "RPBE": [-0.44, 1.18, 0.4, 2.6, 4.1], "bonds_at_the_saddle": "C–H 1.29 Å", "log10_prefactor": 13.0}, {"step": "(Cp)* + H* → CpH*", "values": "as above"}, {"step": "CpH* → CpH(g)", "values": "as above"}, {"step": "C2H4* → C2H4(g)", "times": "3", "rev-vdW-DF2": [0.94, 0.94, 6.8, 8.5, 9.7], "r²SCAN+rVV10": [0.81, 0.81, 8.2, 9.6, 10.6], "optB88-vdW": [1.02, 1.02, 6.0, 7.8, 9.1], "RPBE": [0.5, 0.5, 11.5, 12.4, 12.9], "log10_prefactor": 16.8}, {"step": "1/5 RuAl(s) + Al* → 1/5 RuAl6(s)", "reaction_energy_eV": {"rev-vdW-DF2": -0.96, "r²SCAN+rVV10": -1.25, "optB88-vdW": -0.89, "RPBE": -0.92}}]}]}, "competing_reactions": {"fastest_steps_of_each_reactant_and_ligand": {"RuCp2*": [{"step": "RuCp2* → RuCp2(g)", "rev-vdW-DF2": [0.54, 0.54, 10.8, 11.6, 12.1], "r²SCAN+rVV10": [0.59, 0.59, 10.2, 11.1, 11.7], "optB88-vdW": [0.62, 0.62, 9.9, 10.8, 11.5], "RPBE": [-0.17, 0.0, 13.0, 13.1, 13.1], "log10_prefactor": 16.3}, {"step": "RuCp2* → Ru(cyclo[CCHCHCHCH])(Cp)* + H*", "values": "as above"}, {"step": "RuCp2* → Ru(Cp)* + (Cp)*", "rev-vdW-DF2": [-1.9, 1.72, -4.8, -1.9, 0.1], "r²SCAN+rVV10": [-1.6, 1.97, -7.5, -4.1, -1.8], "optB88-vdW": [-1.99, 1.66, -4.1, -1.4, 0.6], "RPBE": [2.08, -8.6, -5.1, -2.5], "bonds_at_the_saddle": "Ru–C 2.24 Å", "log10_prefactor": 13.2}], "Al(C2H5)3*": [{"step": "Al(C2H5)3* → Al(C2H5)2* + C2H5*", "values": "as above"}, {"step": "Al(C2H5)3* → Al(C2H5)3(g)", "rev-vdW-DF2": [1.69, 1.69, 2.0, 5.0, 7.1], "r²SCAN+rVV10": [1.89, 1.89, -0.1, 3.2, 5.6], "optB88-vdW": [1.69, 1.69, 2.0, 5.0, 7.1], "RPBE": [0.3, 0.3, 13.0, 13.1, 13.1], "log10_prefactor": 19.9}], "(Cp)*": [{"step": "(Cp)* → cyclo[CCHCHCHCH]* + H*", "rev-vdW-DF2": [0.4, 1.64, -3.7, -0.9, 1.0], "r²SCAN+rVV10": [0.59, 1.67, -4.1, -1.3, 0.7], "optB88-vdW": [0.32, 1.67, -4.0, -1.2, 0.8], "RPBE": [0.44, 1.62, -3.6, -0.8, 1.1], "bonds_at_the_saddle": "C–H 1.29 Å", "log10_prefactor": 13.4}], "C2H5*": [{"step": "C2H5* → C2H4* + H*", "values": "as above"}, {"step": "C2H5* → CH3CH* + H*", "rev-vdW-DF2": [0.83, 1.86, -5.5, -2.3, 0.0], "r²SCAN+rVV10": [1.1, 1.93, -6.2, -2.9, -0.5], "optB88-vdW": [0.76, 1.96, -6.5, -3.2, -0.8], "RPBE": [0.85, 2.0, -6.9, -3.4, -1.0], "bonds_at_the_saddle": "C–H 1.53 Å", "log10_prefactor": 14.1}, {"step": "C2H5* → CH2* + CH3*", "rev-vdW-DF2": [0.43, 2.32, -10.3, -6.1, -3.2], "r²SCAN+rVV10": [0.6, 2.43, -11.5, -7.1, -4.0], "optB88-vdW": [0.34, 2.29, -10.0, -5.8, -2.9], "RPBE": [0.4, 2.38, -11.0, -6.7, -3.6], "bonds_at_the_saddle": "C–C 2.31 Å", "log10_prefactor": 14.3}]}, "the_precursor_alone": {"about": "One dose and purge of the precursor on the clean face at 400 °C, in rev-vdW-DF2's simulation.", "gases_given_off_less_taken_up_per_nm2": {"RuCp2(g)": -0.1, "H2(g)": 0.097, "CpH(g)": 0.073}, "left_on_each_nm2": {"cyclo[CCCHCHCH]*": 0.13}, "one_of_its_routes": "RuCp2(g) → Ru(s) + CpH(g) + cyclo[CCCHCHCH]* + 1/2 H2(g)", "steps": [{"step": "RuCp2(g) → RuCp2*", "values": "as above"}, {"step": "RuCp2* → Ru(cyclo[CCHCHCHCH])(Cp)* + H*", "values": "as above"}, {"step": "Ru(cyclo[CCHCHCHCH])(Cp)* → Ru(Cp)* + cyclo[CCHCHCHCH]*", "values": "as above"}, {"step": "Ru(Cp)* → Ru* + (Cp)*", "values": "as above"}, {"step": "cyclo[CCHCHCHCH]* → cyclo[CCCHCHCH]* + H*", "values": "as above"}, {"step": "(Cp)* + H* → CpH*", "values": "as above"}, {"step": "CpH* → CpH(g)", "values": "as above"}, {"step": "2 H* → H2*", "times": "1/2", "values": "as above"}, {"step": "H2* → H2(g)", "times": "1/2", "values": "as above"}, {"step": "Ru* → Ru(s)", "values": "as above"}]}, "by_thermodynamics": {"about": "Each reactant's most favourable overall reaction by itself or with the film, whatever its rate, among the calculated solids and this network's gases, by rev-vdW-DF2's free energy at 300 °C.", "RuCp2": {"reaction": "RuCp2(g) → Ru(s) + 15/2 C(s) + 5/2 CH4(g)", "electronic energy, and free energy at 200, 300 and 400 °C with each gas at 1 bar, in eV": {"rev-vdW-DF2": [-4.56, -5.42, -5.58, -5.74], "r²SCAN+rVV10": [-4.64, -5.5, -5.66, -5.82], "optB88-vdW": [-4.73, -5.59, -5.76, -5.91], "RPBE": [-3.37, -4.23, -4.39, -4.54]}, "agreement": "The functionals agree on the sign at 300 °C, where they differ by up to 1.37 eV, or 26% of its mean size."}, "Al(C2H5)3": {"reaction": "2 RuAl(s) + Al(C2H5)3(g) → Ru2Al3(s) + 9/4 C(s) + 15/4 CH4(g)", "electronic energy, and free energy at 200, 300 and 400 °C with each gas at 1 bar, in eV": {"rev-vdW-DF2": [-3.03, -4.48, -4.75, -5.01], "r²SCAN+rVV10": [-3.25, -4.7, -4.97, -5.23], "optB88-vdW": [-2.88, -4.33, -4.6, -4.86], "RPBE": [-2.92, -4.37, -4.64, -4.9]}, "agreement": "The functionals agree on the sign at 300 °C, where they differ by up to 0.37 eV, or 8% of its mean size."}}, "decomposition_in_the_gas": {"method": "Single points in Gaussian bases in our DFT code, on PBE0-D3(BJ) structures, for the single steps that a search with the learned potential OrbMol-v2 found likeliest. Saddles have transition-state theory's rates, and bonds that break without one a ceiling, from rejoining at every collision. The rates are for 10 Pa of the vapour in 100 Pa of N2, and are forward ones alone, so less is lost where the products rejoin. Surfaces, chains and routes of several steps aren't counted, and can be far faster. Against 5 measured rates of silanes' and aluminium alkyls' eliminations at high pressure, the rates were off by a mean factor of 18.1 in ωB97M-V, 19.8 in PBE0-D3(BJ) and 86.0 in r²SCAN-D4. As free-energy barriers, in ωB97M-V, 8 differences between them of over 0.2 eV (0.68 on average) were 29% off, and 100% had the right sign. So ωB97M-V missed our pass mark (tenfold, with differences under 50% off and 85% right in sign). No transition metal's rate was checked, nor the slowing at low pressure. These rates aren't in the simulation.", "RuCp2": {"fastest_at_400_°C": "RuCp2 → Ru(cyclo[CCHCHCHCH])Cp + H", "log10 of a ceiling on the calculated channels' forward rate per second at 200, 300 and 400 °C": {"ωB97M-V": [-35.8, -26.4, -19.7], "PBE0-D3(BJ)": [-33.4, -24.4, -18.0], "r²SCAN-D4": [-32.1, -23.3, -17.1], "ωB97M(2)": [-35.1, -25.8, -19.2], "CCSD(T)": [-34.8, -25.5, -19.0]}}, "Al(C2H5)3": {"fastest_at_400_°C": "Al(C2H5)3 → AlH(C2H5)2 + C2H4", "log10 of the calculated channels' forward rate per second at 200, 300 and 400 °C": {"ωB97M-V": [-1.5, 1.0, 2.8], "PBE0-D3(BJ)": [-0.8, 1.6, 3.3], "r²SCAN-D4": [0.5, 2.6, 4.2], "ωB97M(2)": [-2.0, 0.6, 2.4], "CCSD(T)": [-1.8, 0.8, 2.6]}}}}, "simulated_growth": {"about": "Simulated every 25 °C. Growth is the metal's atoms a nm² in the last cycle, and counts from 0.15. It's unlimited, as in chemical vapour deposition, if it's over 30 or if a dose of the precursor by itself still deposits over a quarter as much after 200 to 1,900 s of it, on the shared steps, which lack any traps or routes that this cycle's add. That deposit may then still be changing, by tenfold or more. What one reactant deposits otherwise is named at about that share, and etching is a net loss of the metal. Such rates assume an endless supply of gas. Self-limited growth needn't be saturated, since the cycle may clear the residues that stop a reactant by itself. A window is where growth is self-limited, the metal's share of the deposit is within 9 at.% of the film's, the precursor doesn't go on depositing with its residues, and no foreign solid is named. One is named only if it's favoured at the end of every dose (in unlimited growth, of the precursor's), among the elements and the incomplete set of compounds, nearly all binary, that were calculated. The face also has to hold over one atom a nm² of each of its foreign elements, even if only in whole ligands, so a solid may be favoured within a window too. Of several, the one that gains most for each of its atoms is named, though another may be more stable. All four functionals put every checked deposition from a halide, a carbonyl or RuO4 too far uphill, by about half of its enthalpy's mean size, so a lack of growth, or etching, may be false even where they agree.", "doubt": "The precursor's carbon has no sink in the model's main runs, so any that stays shuts the face, and limits the growth by assumption. A lack of deposition by the precursor alone, or a window's upper end, is therefore no sign that it's stable. In the other limit, if its carbon can also become graphite with no barrier, which may be too easy, the precursor alone first goes on depositing at 525 °C in rev-vdW-DF2. Only bare C atoms and chains become graphite, so any other fragments can jam the face, and delay that by over 100 K.", "rev-vdW-DF2": {"outcomes": {"50 to 100 °C": "no growth of RuAl", "125 to 425 °C": "the cycles deposit an excess of the co-reactant's metal; the co-reactant by itself, from the clean face, goes on depositing its own metal", "450 to 650 °C": "the cycles deposit an excess of the co-reactant's metal, off the film's composition; the co-reactant by itself, from the clean face, goes on depositing its own metal"}, "°C": [100, 150, 200, 250, 300, 350, 400], "Ru in a cycle": [0, 0, 0.006, 0.015, 0.031, 0.059, 0.1], "Al in a cycle": [0.095, 7.2, 140, 2000, 17000, 110000, 520000], "Ru from the precursor alone, with no sink for its carbon": [0, 0, 0.011, 0.01, 0.012, 0, 0], "Ru from the precursor alone, if its residues can form solids, and its carbon graphite, with no barrier": [0, 0, 0.011, 0.01, 0.012, 0, 0], "atoms from Al(C2H5)3 alone, in one dose after a long exposure of the clean face": [0.11, 6.7, 140, 2000, 17000, 110000, 520000], "still_changing_in_the_last_cycle": "100 °C", "C left in broken ligands by its first dose": [0, 0.011, 0.031, 0.075, 0.17, 0.35, 0.67], "at_100_°C_where_the_cycles_give_no_growth": {"left_on_each_nm2": {"H*": 20, "C2H5*": 4.4, "Al*": 4.1, "Al(C2H5)3*": 0.99}}}, "r²SCAN+rVV10": {"outcomes": {"50 to 125 °C": "no growth of RuAl", "150 °C": "no growth of RuAl; the co-reactant by itself, from the clean face, goes on depositing its own metal", "175 to 250 °C": "the cycles deposit an excess of the co-reactant's metal; the co-reactant by itself, from the clean face, goes on depositing its own metal", "275 to 300 °C": "the cycles deposit an excess of the co-reactant's metal, with solid Al4C3 favoured; the co-reactant by itself, from the clean face, goes on depositing its own metal", "325 to 450 °C": "the cycles deposit an excess of the co-reactant's metal; the co-reactant by itself, from the clean face, goes on depositing its own metal", "475 to 575 °C": "the cycles deposit an excess of the co-reactant's metal, off the film's composition, with solid Al4C3 favoured; the co-reactant by itself, from the clean face, goes on depositing its own metal", "600 to 650 °C": "the cycles deposit an excess of the co-reactant's metal, off the film's composition; the co-reactant by itself, from the clean face, goes on depositing its own metal"}, "°C": [100, 150, 200, 250, 300, 350, 400], "Ru in a cycle": [0, 0, 0, 0.0058, 0.022, 0.048, 0.087], "Al in a cycle": [0.0086, 0.6, 11, 150, 1900, 15000, 86000], "Ru from the precursor alone, with no sink for its carbon": [0, 0, 0, 0, 0.022, 0.014, 0], "Ru from the precursor alone, if its residues can form solids, and its carbon graphite, with no barrier": [0, 0, 0, 0, 0.022, 0.014, 0], "atoms from Al(C2H5)3 alone, in one dose after a long exposure of the clean face": [0, 0.42, 12, 190, 2000, 15000, 86000], "still_changing_in_the_last_cycle": "225 °C", "C left in broken ligands by its first dose": [0, 0.0082, 0.024, 0.058, 0.11, 0.25, 0.49], "at_150_°C_where_the_cycles_give_no_growth": {"left_on_each_nm2": {"H*": 14, "Al*": 4.5, "C2H5*": 3.9, "Al(C2H5)3*": 0.89}}}, "optB88-vdW": {"outcomes": {"50 to 100 °C": "no growth of RuAl", "125 °C": "no growth of RuAl; the co-reactant by itself, from the clean face, goes on depositing its own metal", "150 to 225 °C": "the cycles deposit an excess of the co-reactant's metal; the co-reactant by itself, from the clean face, goes on depositing its own metal", "250 to 300 °C": "the cycles deposit an excess of the co-reactant's metal, with solid Al4C3 favoured; the co-reactant by itself, from the clean face, goes on depositing its own metal", "325 °C": "the cycles deposit an excess of the co-reactant's metal, off the film's composition, with solid Al4C3 favoured; the co-reactant by itself, from the clean face, goes on depositing its own metal", "350 °C": "the cycles deposit an excess of the co-reactant's metal, off the film's composition; the co-reactant by itself, from the clean face, goes on depositing its own metal", "375 to 550 °C": "the cycles deposit an excess of the co-reactant's metal, off the film's composition, with solid Al4C3 favoured; the co-reactant by itself, from the clean face, goes on depositing its own metal", "575 to 650 °C": "the cycles deposit an excess of the co-reactant's metal, off the film's composition; the co-reactant by itself, from the clean face, goes on depositing its own metal"}, "°C": [100, 150, 200, 250, 300, 350, 400], "Ru in a cycle": [0, 0.006, 0.032, 0.064, 0.11, 0.2, 0.32], "Al in a cycle": [0.018, 3.4, 69, 990, 9500, 66000, 340000], "Ru from the precursor alone, with no sink for its carbon": [0, 0.017, 0.01, 0.022, 0, 0, 0], "Ru from the precursor alone, if its residues can form solids, and its carbon graphite, with no barrier": [0, 0.017, 0.01, 0.022, 0, 0, 0], "atoms from Al(C2H5)3 alone, in one dose after a long exposure of the clean face": [0.016, 2.9, 68, 1000, 9800, 66000, 350000], "still_changing_in_the_last_cycle": "100 °C", "C left in broken ligands by its first dose": [0.026, 0.071, 0.16, 0.34, 0.61, 1.0, 1.8], "at_125_°C_where_the_cycles_give_no_growth": {"left_on_each_nm2": {"H*": 21, "Al*": 8.1, "C2H5*": 4.3, "Al(C2H5)3*": 0.27}, "most_limiting_step": "None was confirmed. Making Ru(Cp)* → Ru* + (Cp)* ten times faster both ways raises the growth a few cycles later from 2.8e-05 to 0.00015, the most of 14 tried that pile up no residue, but that gain fades. Over the last 20 of 200 more cycles the mean growth is 5.3e-07 with that haste, and 5.7e-06 without. No other step was followed so long."}}, "RPBE": {"outcomes": {"50 to 650 °C": "no growth of RuAl"}, "°C": [100, 150, 200, 250, 300, 350, 400], "Ru in a cycle": [0, 0, 0, 0, 0, 0, 0], "Al in a cycle": [0, 0, 0, 0, 0, 0, 0.0092], "Ru from the precursor alone, with no sink for its carbon": [0, 0, 0, 0, 0, 0, 0], "Ru from the precursor alone, if its residues can form solids, and its carbon graphite, with no barrier": [0, 0, 0, 0, 0, 0, 0], "still_changing_in_the_last_cycle": "625 to 650 °C", "C left in broken ligands by its first dose": [0, 0, 0, 0, 0, 0, 0], "at_400_°C_where_the_cycles_give_no_growth": {"left_on_each_nm2": {}, "most_limiting_step": "None was confirmed. Making Al(C2H5)3* → Al(C2H5)2* + C2H5* ten times faster both ways raises the growth a few cycles later from 7.6e-08 to 2.8e-07, the most of 16 tried that pile up no residue, but that gain fades. Over the last 20 of 200 more cycles the mean growth is 2.9e-09 with that haste, and 3.1e-08 without. No other step was followed so long."}}, "rev-vdW-DF2, if every adsorbate crowds every other": {"50 to 100 °C": "no growth of RuAl", "125 °C": "no growth of RuAl; the co-reactant by itself, from the clean face, goes on depositing its own metal", "150 to 650 °C": "the cycles deposit an excess of the co-reactant's metal; the co-reactant by itself, from the clean face, goes on depositing its own metal"}}, "one_simulated_cycle": {"about": "Cycle 3 of rev-vdW-DF2's simulation at 400 °C, on each nm². Only the largest amounts are given.", "doses": [{"dose": "RuCp2", "gases_given_off_less_taken_up": {"RuCp2(g)": -0.1, "H2(g)": 0.098, "AlCp(g)": 0.045, "CpH(g)": 0.043}, "left_after_its_purge": {"Al*": 8.5, "cyclo[CCCHCHCH]*": 0.12}, "change_in_solids": {"Al(s)": -0.5, "RuAl6(s)": 0.063}}, {"dose": "Al(C2H5)3", "gases_given_off_less_taken_up": {"C2H4(g)": 1500000, "H2(g)": 760000, "Al(C2H5)3(g)": -520000, "C2H6(g)": 17000, "CpH(g)": 0.12, "CH4(g)": 0.018}, "left_after_its_purge": {"Al*": 8.6}, "change_in_solids": {"Al(s)": 520000}}]}, "simulated_window_up_to_400_°C": {"rev-vdW-DF2": "none", "r²SCAN+rVV10": "none", "optB88-vdW": "none", "RPBE": "none", "agreement": "No functional has one.", "rev-vdW-DF2, if every adsorbate crowds every other": "none"}}